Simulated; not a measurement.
{"formula": "VOF2", "space_group": "P1", "property": "electric field gradients and quadrupole couplings", "method": {"name": "r²SCAN+U (U = 1 eV on V)", "program": "dft", "known_error": "In our tests on 74 crystals, none a known magnet or with a U, 83 quadrupole couplings lay typically 10% from the measured ones, but small ones can be far off, and in four salts with nearly degenerate d orbitals Fe's Mössbauer splittings were mostly 1.6 to 3 times too large."}, "notes": ["The gradients are for atoms at rest. Vzz is the tensor's principal value of largest size. A coupling is the size of eQVzz/h, for the isotope's tabulated quadrupole moment Q (Stone, IAEA, INDC(NDS)-0833, 2021). A site's number counts its element's sites in the structure's order.", "The gradients are those of the magnetic state, whose order, uneven filling of the orbitals or slight distortion can give a site a gradient or an asymmetry that the structure's symmetry forbids. Where it makes a site's atoms differ, the largest is given. An NQR line leaves out the hyperfine field of that order, which would split it.", "The remaining notes are on the crystal's structure and ground state.", "In our tests on five chlorides and bromides, the gap in r²SCAN with a U was up to 1.5 eV too narrow. We have tested no fluoride, whose gap may be several eV too narrow.", "r²SCAN+U can choose the wrong magnetic order, or give one to a crystal that really has none."], "caution": "Some of these results are doubtful; see the notes after them.", "structure": {"cell": {"a": 5.173, "b": 5.287, "c": 12.576, "alpha": 91.87, "beta": 90.51, "gamma": 119.35}, "sites": [["V", "1a", 0, 0, 0], ["V", "1a", 0.0123, 0.0274, 0.5049], ["V", "1a", 0.3142, 0.64, 0.1628], ["V", "1a", 0.3343, 0.6949, 0.6713], ["V", "1a", 0.6712, 0.2943, 0.3378], ["V", "1a", 0.6867, 0.3597, 0.8374], ["O", "1a", 0.1041, 0.3508, 0.0868], ["O", "1a", 0.2215, 0.3089, 0.5821], ["O", "1a", 0.4175, 0.9842, 0.7452], ["O", "1a", 0.5798, 0.0277, 0.2501], ["O", "1a", 0.7932, 0.1897, 0.4406], ["O", "1a", 0.8955, 0.6512, 0.9122], ["F", "1a", 0.0628, 0.5369, 0.2858], ["F", "1a", 0.1272, 0.8649, 0.1166], ["F", "1a", 0.206, 0.8005, 0.5443], ["F", "1a", 0.2759, 0.1557, 0.3824], ["F", "1a", 0.3915, 0.1747, 0.9457], ["F", "1a", 0.4336, 0.4978, 0.7793], ["F", "1a", 0.5544, 0.5045, 0.2256], ["F", "1a", 0.6088, 0.8227, 0.0535], ["F", "1a", 0.719, 0.8264, 0.6116], ["F", "1a", 0.7574, 0.6687, 0.4148], ["F", "1a", 0.8712, 0.1348, 0.8815], ["F", "1a", 0.9219, 0.4688, 0.7115]], "relaxed_in": "r²SCAN+U (U = 1 eV on V)", "starting_structure": "a calculated one from the Materials Project"}, "values": {"sites": {"V1": {"Vzz_1e21_V_per_m2": -12.6, "asymmetry": 0.01, "Vzz_axis": "towards a neighbouring O", "isotope": "51V", "quadrupole_coupling_size_MHz": 15.8, "highest_NQR_line_MHz": 3.39}, "V2": {"Vzz_1e21_V_per_m2": 2.99, "asymmetry": 0.29, "Vzz_axis": "at 87° to its shortest bond (to O)", "isotope": "51V", "quadrupole_coupling_size_MHz": 3.75, "highest_NQR_line_MHz": 0.798}, "V3": {"Vzz_1e21_V_per_m2": -1.32, "asymmetry": 0.3, "Vzz_axis": "at 88° to its shortest bond (to O)", "isotope": "51V", "quadrupole_coupling_size_MHz": 1.66, "highest_NQR_line_MHz": 0.352}, "V4": {"Vzz_1e21_V_per_m2": 0.81, "asymmetry": 0.69, "Vzz_axis": "towards a neighbouring O", "isotope": "51V", "quadrupole_coupling_size_MHz": 1.02, "highest_NQR_line_MHz": 0.207}, "V5": {"Vzz_1e21_V_per_m2": 7.78, "asymmetry": 0.82, "Vzz_axis": "at 89° to its shortest bond (to O)", "isotope": "51V", "quadrupole_coupling_size_MHz": 9.78, "highest_NQR_line_MHz": 1.95}, "V6": {"Vzz_1e21_V_per_m2": 0.38, "asymmetry": 0.88, "Vzz_axis": "at 53° to its shortest bond (to O)", "isotope": "51V", "quadrupole_coupling_size_MHz": 0.48, "highest_NQR_line_MHz": 0.094}, "O1": {"Vzz_1e21_V_per_m2": -0.97, "asymmetry": 0.45, "isotope": "17O", "quadrupole_coupling_size_MHz": 0.598, "highest_NQR_line_MHz": 0.173}, "O2": {"Vzz_1e21_V_per_m2": -1.17, "asymmetry": 0.35, "isotope": "17O", "quadrupole_coupling_size_MHz": 0.721, "highest_NQR_line_MHz": 0.211}, "O3": {"Vzz_1e21_V_per_m2": -0.63, "asymmetry": 0.41, "isotope": "17O", "quadrupole_coupling_size_MHz": 0.39, "highest_NQR_line_MHz": 0.113}, "O4": {"Vzz_1e21_V_per_m2": -3.46, "asymmetry": 0.64, "isotope": "17O", "quadrupole_coupling_size_MHz": 2.14, "highest_NQR_line_MHz": 0.601}, "O5": {"Vzz_1e21_V_per_m2": -5.49, "asymmetry": 0.16, "isotope": "17O", "quadrupole_coupling_size_MHz": 3.4, "highest_NQR_line_MHz": 1.01}, "O6": {"Vzz_1e21_V_per_m2": -0.62, "asymmetry": 0.07, "isotope": "17O", "quadrupole_coupling_size_MHz": 0.381, "highest_NQR_line_MHz": 0.114}, "F1": {"Vzz_1e21_V_per_m2": 12.7, "asymmetry": 0.21}, "F2": {"Vzz_1e21_V_per_m2": 10.9, "asymmetry": 0.21}, "F3": {"Vzz_1e21_V_per_m2": 11.2, "asymmetry": 0.34}, "F4": {"Vzz_1e21_V_per_m2": 12.7, "asymmetry": 0.2}, "F5": {"Vzz_1e21_V_per_m2": 11.7, "asymmetry": 0.31}, "F6": {"Vzz_1e21_V_per_m2": 12.2, "asymmetry": 0.07}, "F7": {"Vzz_1e21_V_per_m2": 11.9, "asymmetry": 0.11}, "F8": {"Vzz_1e21_V_per_m2": 11.8, "asymmetry": 0.33}, "F9": {"Vzz_1e21_V_per_m2": 12.4, "asymmetry": 0.09}, "F10": {"Vzz_1e21_V_per_m2": 9.39, "asymmetry": 0.21}, "F11": {"Vzz_1e21_V_per_m2": 10.8, "asymmetry": 0.15}, "F12": {"Vzz_1e21_V_per_m2": 11.4, "asymmetry": 0.32}}}, "ground_state": {"method": "r²SCAN+U", "program": "dft", "energy_above_hull_meV_per_atom": 33, "magnetic_order": "antiferromagnetic", "kind_of_order_is_decided_in_this_method": false}, "notes_on_the_results": {"notes": ["By Löwdin's projections, V1's d orbitals hold 3.08 electrons, and dxy + dx²−y² − (dxz + dyz)/2 − dz² is −0.76, with z along the axis of Vzz; V2's d orbitals hold 3.10 electrons, and dxy + dx²−y² − (dxz + dyz)/2 − dz² is −0.08, with z along the axis of Vzz; V5's d orbitals hold 3.08 electrons, and dxy + dx²−y² − (dxz + dyz)/2 − dz² is +0.24, with z along the axis of Vzz. These counts move charge from anions to cations, so they compare only between sites with like neighbours, and to about 0.03 electron. A positive imbalance makes Vzz more positive, but uneven p orbitals, which aren't counted, often outweigh it.", "Where the asymmetry is near 1, Vzz's sign and axis say little.", "The remaining notes are on the crystal's structure and ground state.", "The crystal lies 33 meV per atom above another structure of this formula, one from our own calculations in space group Cc.", "The magnetic order is undecided, since the lowest states are too close to rank with confidence.", "The electrons with a U may settle in several states, and this is the lowest that a search found in this cell."]}, "run_times": {"this_property": ["r²SCAN+U single point with electric field gradients (48 atoms, 84 k-points, spin-polarised): 7.7 min on 16 vCPUs (Intel Xeon).", "r²SCAN+U single point (48 atoms, 84 k-points, spin-polarised): 8.7 min on 16 vCPUs (Intel Xeon).", "Together these used 4.4 vCPU-hours."]}}